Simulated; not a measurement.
{"formula": "Y5NiAu4", "space_group": "P4/mmm", "property": "relaxed structure and formation energy", "method": {"name": "r²SCAN", "program": "our DFT code", "known_error": "On alloys and other crystals with few anions or none in our tests, it missed measured formation enthalpies by 0.05 eV per atom and volumes by 1.5% on average. Its competing phases and elements may have used any of our builds. Put on one zero, their energies agreed within 0.13 meV per atom in nine of ten, but about one magnetic run in fifty ended in another state."}, "notes": ["A learned potential took the relaxation's first steps, and DFT finished it. No distortion of lower symmetry was looked for, except any that an order of spins or orbitals brings, so the crystal may be unstable against one.", "The values with spin–orbit coupling rest on a further run, with no atom moved. All the others leave it out. In our tests on six compounds, our DFT code and VASP differed by 0.01 eV per atom on average in the coupling's effect on the formation energy.", "The hull is built from a list of measured and predicted phases of these elements, in the same method. Most of those were relaxed by a learned potential and then loosely by DFT, which in a few left the potential's cell as it was.", "In our tests the cohesive energies of 22 transition metals missed by 0.4 eV per atom on average, and a compound carries its elements' errors in proportion.", "The states at the Fermi level are averaged over about 0.1 eV.", "A label such as Y1 counts that element's sites, in the structure's order.", "The formation energy is relative to hcp Y (ferromagnetic in r²SCAN, unlike the real metal; the moments lower that metal by about 40 meV per Y atom), ferromagnetic fcc Ni and fcc Au.", "Our list of phases has no other structure of this formula, so none was compared."], "values": {"formation_energy_eV_per_atom": -0.785, "energy_above_hull_meV_per_atom": 55, "cohesive_energy_eV_per_atom": 4.68, "band_gap_eV": 0.0, "states_at_fermi_level_per_eV_per_atom": 0.57, "unenhanced_sommerfeld_coefficient_mJ_per_K2_per_mol_of_atoms": 1.34, "density_g_per_cm3": 9.62, "volume_Å3_per_atom": 22.29, "magnetic_order": "none", "formation_energy_with_spin_orbit_eV_per_atom": -0.809, "band_gap_with_spin_orbit_eV": 0.0, "states_at_fermi_level_with_spin_orbit_per_eV_per_atom": 0.55, "dimensions_of_bonding": 3, "is_polar": false, "nearest_neighbours_Å": {"Y–Ni": 2.98, "Y–Au": 3.09}, "neighbours": {"Y1": "8 Au at 3.09 Å and 6 Y (4 at 3.53 and 2 at 3.65 Å)", "Y2": "8 Au at 3.10 Å and 6 Y (4 at 3.53 and 2 at 3.65 Å)", "Y3": "4 Ni at 2.98 Å, 4 Au at 3.09 Å and 6 Y (1 at 3.27, 4 at 3.53 and 1 at 3.65 Å)", "Ni": "8 Y at 2.98 Å and 2 Au at 3.45 Å", "Au1": "8 Y (4 at 3.09 and 4 at 3.10 Å) and 4 Au at 3.53 Å", "Au2": "8 Y (4 at 3.09 and 4 at 3.10 Å), 1 Ni at 3.45 Å and 4 Au at 3.53 Å"}, "shortest_distances_of_other_pairs_Å": {"Ni–Ni": 3.53}, "lowest_mixture_of_other_formulas": [{"formula": "YAu", "space_group": "Cmcm", "share_of_atoms": 0.8, "formation_energy_eV_per_atom": -0.957, "structure_is_from": "the Materials Project"}, {"formula": "YNi", "space_group": "Pnma", "share_of_atoms": 0.2, "formation_energy_eV_per_atom": -0.374, "structure_is_from": "the Materials Project"}], "energy_above_that_mixture_meV_per_atom": 55}, "structure": {"cell": {"a": 3.53, "c": 17.881}, "sites": [["Y", "1a", 0, 0, 0], ["Y", "2g", 0, 0, 0.2043], ["Y", "2g", 0, 0, 0.4085], ["Ni", "1d", 0.5, 0.5, 0.5], ["Au", "2h", 0.5, 0.5, 0.1017], ["Au", "2h", 0.5, 0.5, 0.3069]], "relaxed_in": "r²SCAN", "before_relaxation": {"source": "a calculated one from the Alexandria database", "space_group": "P4/mmm", "cell": {"a": 3.561, "c": 17.977}, "sites": [["Y", "1a", 0, 0, 0], ["Y", "2g", 0, 0, 0.2047], ["Y", "2g", 0, 0, 0.4088], ["Ni", "1d", 0.5, 0.5, 0.5], ["Au", "2h", 0.5, 0.5, 0.1019], ["Au", "2h", 0.5, 0.5, 0.3061]]}}, "notes_on_the_results": {"notes": ["No lower state came from starting with parallel or opposed spins."]}, "run_times": {"relaxation_and_ground_state": ["The learned potential PET-OMat, first guess at the structure, which DFT may not use (10 atoms): 13 s on 4 vCPUs (AMD EPYC).", "Our DFT code, r²SCAN single point, 9 runs: from 11 s (10 atoms, 144 k-points, light settings) to 53 s (20 atoms, 72 k-points, spin-polarised, light settings) on 4 vCPUs (Intel Xeon), summing to 3.7 min.", "Our DFT code, r²SCAN single point, 3 runs (20 atoms, spin-polarised, light settings): from 23 s (98 k-points) to 33 s (72 k-points) on 16 vCPUs (Intel Xeon), summing to 79 s.", "Our DFT code, r²SCAN relaxation, 2 runs (10 atoms): 11 s (256 k-points, 5 steps) and 18 s (392 k-points, 4 steps) on 16 vCPUs (Intel Xeon).", "Our DFT code, r²SCAN single point with band energies (10 atoms, 256 k-points, bands at 130 k-points): 25 s on 16 vCPUs (Intel Xeon).", "Our DFT code, r²SCAN single point with density of states (10 atoms, 98 k-points, 784-point k-mesh for the density of states): 59 s on 4 vCPUs (Intel Xeon).", "Our DFT code, r²SCAN+SOC single point with density of states (10 atoms, 98 k-points, 784-point k-mesh for the density of states): 39 s on 16 vCPUs (Intel Xeon).", "Together these used 66 vCPU-minutes."]}}